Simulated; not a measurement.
{"reaction": "[Cu(H₂O)₄]⁺ + C₁₀H₁₂N₂O₈⁴⁻ ⇌ [Cu(C₁₀H₁₂N₂O₈)(H₂O)]³⁻ + 3 H₂O", "what": "Binding of C₁₀H₁₂N₂O₈⁴⁻, to give Cu(I) with 1 × ethylenediaminetetraacetate, at a net charge of −3", "ligand": {"name": "ethylenediaminetetraacetate", "as_a_neutral_molecule": "C₁₀H₁₆N₂O₈", "SMILES_without_its_movable_protons,_and_with_its_donors_numbered": "[O-:3]C(=[O:7])C[N:1](CC([O-:4])=[O:8])CC[N:2](CC([O-:5])=[O:9])CC([O-:6])=[O:10]"}, "about": "An equilibrium in water at 25 °C and infinite dilution, of the sort that decides what wet etches, cleans and polishes dissolve and keep in solution. A complex here has one central atom, and is given in its lowest form found, with whatever number of bound waters that has. Ions and ligands are crossed to fill series, so many of these species would really precipitate, polymerise or react further, or form too slowly to be seen, and none of that is considered.", "series": ["Binding of C₁₀H₁₂N₂O₈⁴⁻, to give M(I) with 1 × ethylenediaminetetraacetate, at a net charge of −3", "Binding of L, with a charge of −4, to give Cu(I) with 1 × L, at a net charge of −3", "Binding of C₁₀H₁₂N₂O₈⁴⁻, to give Cu(I) with n × ethylenediaminetetraacetate, at a net charge of +1 − 4n"], "method": {"solvent": "There are two models of the water, both inside a continuum. The fuller one gives each solute 12 explicit outer waters, beyond any that are bound to its centre. The other has no outer waters. The continuum has no hydrogen bonds, and hydrates small or highly charged ions too weakly, so without outer waters a reaction that neutralises charge is often too favourable by many powers of ten.", "structures": "The learned potential OrbMol-v2, with a cheap continuum and corrections from DFT, searched the number of bound waters, the donors, the protons' places, the shape and the conformation. The lowest forms were then relaxed in B3LYP-D4 by PySCF, in C-PCM water with SMD's radii, with def2-SVP on H to F, def2-TZVP on heavier atoms (less the main groups' f functions), and diffuse functions on N, chalcogens and halogens. They were ranked by their free energy in ωB97M-V, the main method, less 8 kJ/mol for each bound water, which is our estimate of its gain from outer waters. The lowest was given outer waters, as were any close second and any likely form with one or two more bound waters, which may last only among outer ones. The lowest of those was then taken, by that method and the potential's vibrations, or by DFT's own where those were in doubt. It's used in every method. The model with no outer waters uses the form from which that cluster was begun, which needn't be its own lowest. Except under its clusters, a species is described below as it is with no outer waters.", "outer_waters": "The learned potential searched about 250 arrangements of the outer waters on that form, and B3LYP-D4 relaxed the whole of the likeliest cluster in which the solute keeps its protons and ligands. Its vibrations are from one-sided differences of DFT's forces, less the potential's estimate of their anharmonic error. A solute X has the chemical potential of X(H₂O)₁₂, less that of (H₂O)₁₂ at a twelfth of the liquid's concentration. One minimum so stands for the liquid's many arrangements. Bound waters may come off as it relaxes, which leaves more than 12 outer ones, and those further ones are subtracted at water's own chemical potential. The solute's conformation isn't searched again among the waters, so it may keep an inner hydrogen bond that they would really open. A free ligand, or an ion with only water's ligands, usually has the mean of two or three independent searches. Any CCSD(T) value with outer waters is ωB97M-V's, plus what CCSD(T) changes in the reaction without them, in which each proton is for this counted as H₃O⁺ less H₂O. There is none if a species has another form among the waters.", "free_energies": "All methods share the terms for nuclear motion: a rigid rotor with B3LYP-D4's unscaled harmonic vibrations, from differences of its forces, with Grimme's free-rotor entropy for modes under about 100 cm⁻¹. Small imaginary wavenumbers, which waters' nearly free turns often give, count as real. The terms include the spin's multiplicity and the symmetry number, which for a complex and its clusters is that of its donors on the nearest ideal polyhedron, halved if it's chiral and its ligand isn't. A linear complex has the whole molecule's, if that is larger. Other forms, conformers and orbital degeneracy aren't counted. Solutes are at 1 mol/L, and water is the pure liquid.", "energies": "Final energies are single points by PySCF, in the def2-TZVPD basis with density fitting, in SMD's continuum of water at 25 °C, with SMD18's radii for Br and I and at least 2 Å for each metal. Elements past Kr have def2's scalar-relativistic core potentials, and there is no other relativity, no spin–orbit coupling and no counterpoise correction. The second continuum is C-PCM, with 1.2 times the van der Waals radii (1.32 Å for H, and at least 2.4 Å for metals) and no surface tensions. The values in a vacuum are on the same structures. There most ions with two or more negative charges don't bind their last electrons, which only the basis holds in.", "water": "With outer waters, a water molecule's chemical potential is the step from (H₂O)₁₂ to (H₂O)₁₃, by the means of about 16 searches of each. Without them, it's that of one molecule in the continuum, at 55.34 mol/L.", "properties": "Charges, spins and Wiberg's bond orders are of ωB97M-V's orbitals in SMD, in intrinsic atomic orbitals that are built on the free atoms' Hartree–Fock orbitals. The frontier levels are that calculation's too, where the lowest empty one is often a diffuse state, and the dipole is about the centre of mass.", "tests": "Of 464 species that were searched again with twice the starts, 13 came out over 14 kJ/mol lower with outer waters, which is 2.5 powers of ten in a constant, and 13 as much higher. The largest fall was 25 kJ/mol. Of 925 searches of outer waters on ions that had several, 1 ended over 25 kJ/mol above their middle one, or the lower of two. Such a stray is left out, but wouldn't be noticed in a complex with a ligand, which nearly always has only one. In 189 reactions with no outer waters, ωB97M-V/def2-QZVPPD was 2.9 kJ/mol from the main method on average (4.2% of their free energies' mean size). In 189 reactions with no outer waters, ωB97M-V by Psi4 was 0.9 kJ/mol from the main method on average (1.3% of their free energies' mean size).", "runs": "The runs below include those on rival forms, whose warnings needn't apply to the forms that are used."}, "results": [{"model": "with 12 outer waters", "equation": "[Cu(H₂O)₄]⁺ + C₁₀H₁₂N₂O₈⁴⁻ ⇌ [Cu(C₁₀H₁₂N₂O₈)(H₂O)]³⁻ + 3 H₂O", "known_error": "Against 553 binding constants that were measured, or follow from measured constants, ωB97M-V's values with 12 outer waters were 2.5 powers of ten off on average (50% of their mean size), with a mean error of +1.8. The other methods' average misses were: PBE0-D3(BJ) 3.3, r²SCAN-D4 2.9, CCSD(T) 2.5 (on 131). Between like-charged cases that differ only in the ion or the ligand, the 2741 changes were off by 67% of their measured mean size, and 92% of the 1754 of a power of ten or more had the right sign. Within one oxidation state, the 2708 changes were off by 67% of their measured mean size, and 92% of the 1736 of a power of ten or more had the right sign. The check of ωB97M-V, whose marks were 2 powers of ten, 50% and 85%, was missed. For the 80 with a ligand that we class, like this one, as binding by three or more donors, the mean error was +6.2, with a standard deviation of 4.0. For the 5 with this ion, the mean error was −1.1, with a standard deviation of 1.3. For the 21 with this ligand, the mean error was +11.7, with a standard deviation of 2.4. Too few have this case's charges to give an error for those.", "scatter": "Independent searches of one solute's outer waters scatter by about 6 kJ/mol, which here is a standard deviation of about 1.4 in the value.", "log₁₀ K of binding": {"ωB97M-V": 17.8, "PBE0-D3(BJ)": 18.7, "r²SCAN-D4": 20.4}, "agreement": "The 3 methods agree in sign, and span 2.6, or 15% of ωB97M-V's value. They share the structures and the model of the water, whose errors aren't in that spread."}, {"model": "with no outer waters", "equation": "[Cu(H₂O)₄]⁺ + C₁₀H₁₂N₂O₈⁴⁻ ⇌ [Cu(C₁₀H₁₂N₂O₈)(H₂O)]³⁻ + 3 H₂O", "known_error": "Against 553 binding constants that were measured, or follow from measured constants, ωB97M-V's values with no outer waters were 9.3 powers of ten off on average (185% of their mean size), with a mean error of +9.3. The other methods' average misses were: PBE0-D3(BJ) 10.0, r²SCAN-D4 10.1, LC-ωPBE-D3(BJ) 10.4, CCSD(T) 9.1 (on 188). Between like-charged cases that differ only in the ion or the ligand, the 2741 changes were off by 121% of their measured mean size, and 93% of the 1754 of a power of ten or more had the right sign. Within one oxidation state, the 2708 changes were off by 120% of their measured mean size, and 93% of the 1736 of a power of ten or more had the right sign. The check of ωB97M-V, whose marks were 2 powers of ten, 50% and 85%, was missed. For the 80 with a ligand that we class, like this one, as binding by three or more donors, the mean error was +16.8, with a standard deviation of 9.9. For the 5 with this ion, the mean error was +1.9, with a standard deviation of 2.8. For the 21 with this ligand, the mean error was +27.0, with a standard deviation of 9.8. Too few have this case's charges to give an error for those.", "log₁₀ K of binding": {"ωB97M-V": 22.7, "PBE0-D3(BJ)": 23.7, "r²SCAN-D4": 25.5, "LC-ωPBE-D3(BJ)": 24.7}, "agreement": "The 4 methods agree in sign, and span 2.8, or 12% of ωB97M-V's value. They share the structures and the model of the water, whose errors aren't in that spread.", "in_another_continuum": {"ωB97M-V in C-PCM": 28.8}}], "free_energy's_parts_kJ_per_mol": {"ωB97M-V energy in a vacuum": -1253.4, "ωB97M-V SMD solvation": 1130.0, "B3LYP-D4 nuclear motion, with spin and symmetry": -6.2, "total with no outer waters": -129.7, "ωB97M-V change to the model with outer waters": 28.1, "total with 12 outer waters": -101.7}, "species": [{"species": "[Cu(H₂O)₄]⁺", "spin": "singlet", "coordination_number": 4, "shape": "tetrahedral", "bonds_to_the_centre": [{"donor": "H₂O", "B3LYP-D4_lengths_Å": [2.13, 2.135, 2.158, 2.171], "ωB97M-V_bond_orders": [0.12, 0.11, 0.1, 0.1]}], "ωB97M-V_charges_e": {"Cu": 0.76, "H₂O, on average": 0.06}, "most_positive_proton": {"on": "O", "ωB97M-V_charge_e": 0.43, "B3LYP-D4_bond_length_Å": 0.97}, "ωB97M-V_levels_eV": {"highest filled": -8.526, "lowest empty": 0.333}, "ωB97M-V_dipole_D": 4.19, "ωB97M-V_SMD_solvation_energy_kJ_per_mol": -285.2, "B3LYP-D4_zero_point_energy_kJ_per_mol": 247.7, "B3LYP-D4_symmetric_stretch_of_the_bonds_to_the_centre_cm⁻¹": 277, "symmetry_number": 12, "searched": {"relaxations by the learned potential": 264, "constitutions ranked by DFT": 9, "forms that DFT began to relax": 6}, "other_forms": [{"form": "[Cu(H₂O)₃]⁺", "spin": "singlet", "shape": "T-shaped", "donors": {"H₂O": 3}, "free_energy_above_it_with_no_outer_waters_kJ_per_mol": {"ωB97M-V": -3.2, "PBE0-D3(BJ)": -3.8, "r²SCAN-D4": -4.4, "LC-ωPBE-D3(BJ)": -6.5}}, {"form": "[Cu(H₂O)₂]⁺", "spin": "singlet", "shape": "linear", "donors": {"H₂O": 2}, "free_energy_above_it_with_no_outer_waters_kJ_per_mol": {"ωB97M-V": -0.9, "PBE0-D3(BJ)": -2.3, "r²SCAN-D4": 0.8, "LC-ωPBE-D3(BJ)": -6.2}}], "forms_compared_with_outer_waters": {"about": "Each is from its own search, and as DFT left it. Their free energies are by ωB97M-V and the learned potential's vibrations, and are unsure by about 10 kJ/mol. ", "forms": [{"form": "[Cu(H₂O)₄]⁺", "spin": "singlet", "shape": "tetrahedral", "donors": {"H₂O": 4}, "free_energy_kJ_per_mol": 0}, {"form": "[Cu(H₂O)₃]⁺", "spin": "singlet", "shape": "trigonal planar", "donors": {"H₂O": 3}, "free_energy_kJ_per_mol": 6}]}, "its_clusters_with_outer_waters": [{"hydrogen_bonds_given_to_the_outer_waters": 8, "hydrogen_bonds_taken_from_them": 4, "ωB97M-V_charge_on_them_e": 0.31, "B3LYP-D4_bonds_to_the_centre_Å": {"H₂O": [2.062, 2.175, 2.176, 2.201]}, "ωB97M-V_chemical_potential_less_that_with_no_outer_waters_kJ_per_mol": -1.8}, {"hydrogen_bonds_given_to_the_outer_waters": 8, "hydrogen_bonds_taken_from_them": 4, "ωB97M-V_charge_on_them_e": 0.32, "B3LYP-D4_bonds_to_the_centre_Å": {"H₂O": [2.064, 2.183, 2.183, 2.208]}, "ωB97M-V_chemical_potential_less_that_with_no_outer_waters_kJ_per_mol": -3.8}]}, {"species": "C₁₀H₁₂N₂O₈⁴⁻", "spin": "singlet", "ωB97M-V_most_negative_donor's_charge_e": -0.8, "ωB97M-V_levels_eV": {"highest filled": -7.867, "lowest empty": 1.064}, "ωB97M-V_dipole_D": 9.21, "ωB97M-V_SMD_solvation_energy_kJ_per_mol": -2376.1, "B3LYP-D4_zero_point_energy_kJ_per_mol": 605.6, "symmetry_number": 1, "searched": {"relaxations by the learned potential": 352, "constitutions ranked by DFT": 1, "forms that DFT began to relax": 5}, "its_clusters_with_outer_waters": [{"hydrogen_bonds_given_to_the_outer_waters": 0, "hydrogen_bonds_taken_from_them": 13, "ωB97M-V_charge_on_them_e": -1.1, "ωB97M-V_chemical_potential_less_that_with_no_outer_waters_kJ_per_mol": -44.9}, {"hydrogen_bonds_given_to_the_outer_waters": 0, "hydrogen_bonds_taken_from_them": 13, "ωB97M-V_charge_on_them_e": -1.1, "ωB97M-V_chemical_potential_less_that_with_no_outer_waters_kJ_per_mol": -43.7}, {"hydrogen_bonds_given_to_the_outer_waters": 0, "hydrogen_bonds_taken_from_them": 13, "ωB97M-V_charge_on_them_e": -1.13, "ωB97M-V_chemical_potential_less_that_with_no_outer_waters_kJ_per_mol": -47.0}]}, {"species": "[Cu(C₁₀H₁₂N₂O₈)(H₂O)]³⁻", "spin": "singlet", "coordination_number": 5, "shape": "distorted trigonal bipyramidal", "bonds_to_the_centre": [{"donor": "carboxyl O of C₁₀H₁₂N₂O₈", "B3LYP-D4_lengths_Å": [2.155, 2.37], "ωB97M-V_bond_orders": [0.12, 0.08]}, {"donor": "amine N of C₁₀H₁₂N₂O₈", "B3LYP-D4_lengths_Å": [2.219, 2.333], "ωB97M-V_bond_orders": [0.08, 0.07]}, {"donor": "H₂O", "B3LYP-D4_lengths_Å": [2.157], "ωB97M-V_bond_orders": [0.12]}], "ωB97M-V_charges_e": {"Cu": 0.69, "C₁₀H₁₂N₂O₈": -3.58, "H₂O": -0.11}, "most_positive_proton": {"on": "O", "ωB97M-V_charge_e": 0.376, "B3LYP-D4_bond_length_Å": 0.993}, "ωB97M-V_levels_eV": {"highest filled": -6.985, "lowest empty": 0.997}, "ωB97M-V_dipole_D": 13.63, "ωB97M-V_SMD_solvation_energy_kJ_per_mol": -1439.0, "B3LYP-D4_zero_point_energy_kJ_per_mol": 681.2, "symmetry_number": 0.5, "searched": {"relaxations by the learned potential": 1188, "constitutions ranked by DFT": 85, "forms that DFT began to relax": 17}, "other_forms": [{"form": "[Cu(C₁₀H₁₂N₂O₈)]³⁻", "spin": "singlet", "shape": "trigonal bipyramidal", "donors": {"carboxyl O of C₁₀H₁₂N₂O₈": 3, "amine N of C₁₀H₁₂N₂O₈": 2}, "free_energy_above_it_with_no_outer_waters_kJ_per_mol": {"ωB97M-V": -6.0, "PBE0-D3(BJ)": -4.7, "r²SCAN-D4": -2.6, "LC-ωPBE-D3(BJ)": -11.1}}, {"form": "[Cu(C₁₀H₁₂N₂O₈)(H₂O)]³⁻", "spin": "singlet", "shape": "trigonal bipyramidal", "donors": {"amine N of C₁₀H₁₂N₂O₈": 2, "carboxyl O of C₁₀H₁₂N₂O₈": 2, "H₂O": 1}, "free_energy_above_it_with_no_outer_waters_kJ_per_mol": {"ωB97M-V": 4.1, "PBE0-D3(BJ)": 3.5, "r²SCAN-D4": 2.6, "LC-ωPBE-D3(BJ)": 3.2}}], "B3LYP-D4_harmonic_wavenumbers_cm⁻¹": "22 35 41 45 58 66 70 76 84 95 97 120 129 157 178 182 206 212 225 235 253 264 318 340 348 354 404 418 439 498 520 532 583 597 604 639 656 667 717 724 736 754 822 840 850 862 922 930 932 937 978 989 999 1016 1018 1044 1074 1126 1141 1151 1204 1270 1276 1278 1286 1304 1307 1349 1355 1362 1364 1389 1415 1417 1423 1425 1432 1445 1447 1451 1453 1458 1468 1565 1570 1575 1584 1634 2975 2984 2994 2996 2996 2999 3077 3086 3091 3094 3096 3116 3257 3279", "B3LYP-D4_atoms_Å": "Cu 0.000 0.000 0.000; O -2.713 1.048 -1.570; C -3.314 -0.058 -1.690; O -4.458 -0.189 -2.200; C -2.620 -1.361 -1.257; N -1.789 -1.312 -0.047; C -1.143 -2.619 0.129; C 0.034 -2.874 -0.828; O 0.657 -1.878 -1.289; O 0.327 -4.080 -1.051; C -2.584 -0.932 1.135; C -1.730 -0.430 2.296; N -0.947 0.780 1.984; C 0.162 0.927 2.923; C 1.361 0.009 2.640; O 1.524 -0.427 1.462; O 2.145 -0.214 3.598; C -1.810 1.962 1.977; C -1.170 3.296 1.552; O -1.699 4.331 2.034; O -0.205 3.304 0.733; H -3.401 -2.138 -1.151; H -1.983 -1.662 -2.104; H -1.874 -3.444 0.029; H -0.724 -2.684 1.144; H -3.195 -1.784 1.490; H -3.290 -0.147 0.833; H -2.396 -0.249 3.163; H -1.030 -1.218 2.606; H -0.160 0.781 3.972; H 0.560 1.951 2.855; H -2.636 1.794 1.269; H -2.273 2.117 2.971; O -0.133 1.659 -1.373; H -0.146 2.317 -0.629; H -1.092 1.444 -1.520", "forms_compared_with_outer_waters": {"about": "Each is from its own search, and as DFT left it. Their free energies are by ωB97M-V and the learned potential's vibrations, and are unsure by about 10 kJ/mol. ", "forms": [{"form": "[Cu(C₁₀H₁₂N₂O₈)(H₂O)]³⁻", "spin": "singlet", "shape": "tetrahedral", "donors": {"amine N of C₁₀H₁₂N₂O₈": 2, "carboxyl O of C₁₀H₁₂N₂O₈": 1, "H₂O": 1}, "free_energy_kJ_per_mol": 0}, {"form": "[Cu(C₁₀H₁₂N₂O₈)]³⁻", "spin": "singlet", "shape": "trigonal bipyramidal", "donors": {"carboxyl O of C₁₀H₁₂N₂O₈": 3, "amine N of C₁₀H₁₂N₂O₈": 2}, "free_energy_kJ_per_mol": 23}]}, "its_clusters_with_outer_waters": [{"its_form_in_this_cluster": {"form": "[Cu(C₁₀H₁₂N₂O₈)(H₂O)]³⁻", "spin": "singlet", "shape": "tetrahedral", "donors": {"amine N of C₁₀H₁₂N₂O₈": 2, "carboxyl O of C₁₀H₁₂N₂O₈": 1, "H₂O": 1}}, "hydrogen_bonds_given_to_the_outer_waters": 0, "hydrogen_bonds_taken_from_them": 13, "ωB97M-V_charge_on_them_e": -0.93, "B3LYP-D4_bonds_to_the_centre_Å": {"carboxyl O of C₁₀H₁₂N₂O₈": [2.13], "amine N of C₁₀H₁₂N₂O₈": [2.148, 2.272], "H₂O": [2.132]}, "ωB97M-V_chemical_potential_less_that_with_no_outer_waters_kJ_per_mol": -47.1}], "the_first_cluster's_B3LYP-D4_atoms_Å": "Cu 0.000 0.000 0.000; O -1.918 1.756 -1.915; C -2.875 0.968 -1.671; O -4.072 1.348 -1.529; C -2.596 -0.541 -1.573; N -1.900 -0.945 -0.334; C -1.582 -2.379 -0.388; C -0.348 -2.759 -1.208; O 0.336 -1.864 -1.763; O -0.090 -4.002 -1.236; C -2.702 -0.635 0.872; C -1.850 -0.518 2.133; N -0.834 0.549 2.040; C 0.254 0.324 2.990; C 1.244 -0.752 2.535; O 1.422 -0.916 1.295; O 1.869 -1.397 3.423; C -1.442 1.871 2.184; C -0.707 3.059 1.560; O -1.381 4.132 1.505; O 0.473 2.948 1.132; H -3.555 -1.081 -1.660; H -1.963 -0.823 -2.424; H -2.442 -2.965 -0.766; H -1.384 -2.741 0.631; H -3.482 -1.402 1.032; H -3.231 0.310 0.700; H -2.521 -0.353 2.999; H -1.329 -1.467 2.322; H -0.123 0.073 3.998; H 0.843 1.248 3.085; H -2.432 1.859 1.712; H -1.620 2.122 3.250; O 0.647 1.582 -1.275; H 0.696 2.232 -0.542; H -0.268 1.681 -1.649; O 3.699 -1.991 0.215; H 2.891 -1.561 0.586; H 3.469 -2.180 -0.725; O -4.612 3.995 -1.106; H -4.453 3.035 -1.292; H -3.725 4.385 -1.254; O -4.151 4.161 1.690; H -3.165 4.121 1.683; H -4.395 4.089 0.741; O 1.411 -1.123 6.094; H 2.085 -1.688 6.499; H 1.567 -1.206 5.118; O 0.613 -5.057 1.307; H 0.367 -4.666 0.444; H 1.405 -4.556 1.609; O 2.879 0.966 -2.752; H 3.191 1.791 -3.148; H 2.077 1.225 -2.241; O 2.904 -2.502 -2.401; H 2.850 -3.482 -2.392; H 1.962 -2.237 -2.234; O -1.807 4.456 -1.275; H -1.846 3.504 -1.533; H -1.703 4.432 -0.299; O 2.879 -3.721 2.277; H 3.289 -3.320 1.479; H 2.535 -2.928 2.755; O 1.037 4.977 -0.739; H 0.160 4.925 -1.165; H 0.938 4.345 0.010; O 2.156 -5.195 -2.130; H 1.322 -4.756 -1.810; H 2.537 -5.604 -1.338; O -6.088 -0.218 -0.572; H -5.344 0.326 -0.935; H -6.888 0.277 -0.802"}], "run_times": ["a search by a learned potential (OrbMol-v2, with a cheap continuum), with single points by B3LYP-D4 in C-PCM water in PySCF, 2 runs (3 to 16 atoms): 18 to 95 s each on 8 vCPUs (AMD EPYC).", "relaxation of the likeliest forms by B3LYP-D4 in C-PCM water, in PySCF, 2 runs (3 to 13 atoms): 17 to 305 s each on 4 vCPUs (AMD EPYC).", "a search by a learned potential (OrbMol-v2, with a cheap continuum), with single points and forces by B3LYP-D4 in C-PCM water in PySCF (13 atoms): 83 s on 8 vCPUs (AMD EPYC).", "vibrations by B3LYP-D4 in C-PCM water, in PySCF, 4 runs (3 to 13 atoms): 5 to 208 s each on 4 vCPUs (AMD EPYC).", "def2-TZVPD single points in PySCF, in four functionals in SMD water, and in ωB97M-V also in C-PCM and a vacuum, 4 runs (3 to 13 atoms): 11 to 311 s each on 4 vCPUs (AMD EPYC).", "a search of outer waters by a learned potential (OrbMol-v2, with a cheap continuum), 9 runs (46 to 72 atoms): 643 to 2,168 s each on 32 vCPUs (AMD EPYC, Intel Xeon).", "relaxation with outer waters by B3LYP-D4 in C-PCM water, in PySCF, 4 runs (46 to 49 atoms): 387 to 556 s each on 16 vCPUs (AMD EPYC, Intel Xeon).", "def2-TZVPD single points in PySCF, in three functionals in SMD water, 4 runs (46 to 49 atoms): 637 to 1,025 s each on 16 vCPUs (AMD EPYC).", "vibrations with outer waters by B3LYP-D4 in C-PCM water, in PySCF, 25 runs (49 to 72 atoms): 1,102 to 3,935 s each on 32 vCPUs (AMD EPYC, Intel Xeon).", "a search by a learned potential (OrbMol-v2, with a cheap continuum), with single points by B3LYP-D4 in C-PCM water in PySCF, 2 runs (32 to 39 atoms): 749 to 1,401 s each on 16 vCPUs (AMD EPYC, Intel Xeon).", "relaxation of the likeliest forms by B3LYP-D4 in C-PCM water, in PySCF, 4 runs (32 to 39 atoms): 623 to 2,321 s each on 16 vCPUs (AMD EPYC).", "def2-TZVPD single points in PySCF, in four functionals in SMD water, and in ωB97M-V also in C-PCM and a vacuum, 4 runs (32 atoms): 1,135 to 1,642 s each on 8 vCPUs (AMD EPYC).", "vibrations by B3LYP-D4 in C-PCM water, in PySCF, 4 runs (32 to 36 atoms): 958 to 2,507 s each on 32 vCPUs (AMD EPYC).", "relaxation with outer waters by B3LYP-D4 in C-PCM water, in PySCF, 5 runs (68 to 72 atoms): 1,056 to 2,833 s each on 32 vCPUs (AMD EPYC, Intel Xeon).", "def2-TZVPD single points in PySCF, in three functionals in SMD water, 5 runs (68 to 72 atoms): 1,332 to 2,306 s each on 60 vCPUs (Intel Xeon).", "a search by a learned potential (OrbMol-v2, with a cheap continuum), with single points and forces by B3LYP-D4 in C-PCM water in PySCF, 2 runs (39 to 42 atoms): 2,287 to 2,676 s each on 16 vCPUs (AMD EPYC).", "def2-TZVPD single points in PySCF, in four functionals in SMD water, and in ωB97M-V also in C-PCM and a vacuum, 5 runs (33 to 36 atoms): 1,017 to 1,628 s each on 16 vCPUs (AMD EPYC, Intel Xeon)."]}